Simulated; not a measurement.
{"formula": "Sr4ZnRe2O12", "space_group": "R-3m", "property": "quasiparticle band gap", "method": {"name": "G₀W₀ from r²SCAN with the DFT code's correction for the incomplete basis and the self-energy's off-diagonal terms, without phonons or spin–orbit coupling, but for the values that name the coupling", "program": "The DFT code, with the basis correction and the off-diagonal terms from", "known_error": "In our tests on 13 compounds of Ru, Pd, Os, Ir or Pt, G₀W₀ from r²SCAN with the basis correction and the self-energy's diagonal alone missed 8 measured band gaps by 0.1 eV on average (by 13% in the median) and by 0.3 at worst, and was too wide in 5 and too narrow in 3. It lay from 0.12 eV below to 0.54 eV above the 5 measured optical gaps, which excitons can lower, and differed from them by 10% in the median. Spin–orbit coupling was included in those tests. No compound of Re was in those tests. No compound in those tests contains O, or has a measured gap over 2 eV, so the error may be larger here. This record also has the off-diagonal terms, which usually narrow the gaps of Zn's oxides. With them, we have no test against measurement on like compounds. In our tests on 47 oxides of early transition metals, with an extrapolated basis, G₀W₀ from r²SCAN was nearly always too wide: by 0.3 eV on average against ten band gaps, and by 1.2 against 37 edges of absorption."}, "notes": ["For the gap with spin–orbit coupling, each band edge is moved as the coupling moves it in r²SCAN.", "Excitons absorb light below this gap: by some tens of meV in a covalent semiconductor, by up to several tenths of an eV in an oxide, and by 1 to 4 eV where molecular ions or separate groups, such as NO₂⁻ or VO₄³⁻, hold them.", "Coordinates of k are in the reciprocal axes of the conventional cell."], "caution": "Some of these results are doubtful; see the notes after them.", "values": {"band_gap_eV": 3.56, "gap_type": "indirect, but nearly direct", "valence_top_at": "Γ", "conduction_bottom_at": "zone-boundary point k = (0.5, 0, 0.5)", "least_direct_gap_eV": 3.59, "least_direct_gap_at": "zone-boundary point k = (0.5, 0, 0.5)", "numerical_error_eV": 0.25, "quasiparticle_weight_at_valence_top": 0.73, "quasiparticle_weight_at_conduction_bottom": 0.78, "gap_between_the_same_states_in_r²SCAN_eV": 2.34, "gap_between_the_same_states_with_bare_exchange_eV": 11.8, "band_gap_with_spin_orbit_eV": 3.51, "gap_type_with_spin_orbit": "direct, or nearly so", "valence_top_with_spin_orbit_at": "zone-boundary point k = (0, 0, 1.5)", "conduction_bottom_with_spin_orbit_at": "zone-boundary point k = (0, 0, 1.5)", "least_direct_gap_with_spin_orbit_eV": 3.51}, "structure": {"cell": {"a": 5.545, "c": 26.838}, "sites": [["Sr", "6c", 0, 0, 0.1318], ["Sr", "6c", 0, 0, 0.2922], ["Zn", "3a", 0, 0, 0], ["Re", "6c", 0, 0, 0.4213], ["O", "18h", 0.1582, 0.8418, 0.6227], ["O", "18h", 0.1622, 0.8378, 0.4566]], "relaxed_in": "r²SCAN", "starting_structure": "a calculated one from the Materials Cloud three-dimensional crystals database, as copied in the data set Massive Atomic Diversity"}, "ground_state": {"method": "r²SCAN", "program": "dft", "energy_above_hull_meV_per_atom": 7, "band_gap_eV": 2.32, "band_gap_with_spin_orbit_eV": 2.27, "magnetic_order": "none"}, "notes_on_the_results": {"notes": ["Other k-points, in another valley or along a flat band, lie so near an edge in energy that whether the gap is direct is too close to tell. Taken at face value, the valence band is 0.02 eV lower at the zone-boundary point k = (0, 0, 1.5) than at Γ, and the conduction band is 0.02 eV higher at a point near k = (0.38, 0, 1.5) than at the zone-boundary point k = (0.5, 0, 0.5).", "In r²SCAN the valence-band top is at a point near k = (0.21, 0, 1.08), where G₀W₀'s band is too near its own top to tell which is higher.", "On 32 k-points, with the screening and the empty bands cut off at 100 eV, G₀W₀'s gap is an unconverged 3.53 eV between the two states that form the edges with the basis correction, but before the bands mix. Extrapolating the mesh, from 16 and 32 points, changes that by +0.01 eV. The DFT code's own correction for the incomplete basis, taken from two further runs on that finer mesh, one without it and one with it and with the program's own choice of bands and screening cutoff, changes it by +0.01 eV. The self-energy's off-diagonal terms, which let the bands mix, are from one more run on that mesh, and change the gap by +0.01 eV. The numerical error is about ±0.25 eV, mostly from the basis. The basis's share of that error isn't measured for this crystal, but is taken as 40% of the correction, and at least 0.25 eV. That of the mixing isn't estimated, and is left out.", "Where r²SCAN mixes Zn's filled 3d levels into the valence top, the off-diagonal terms can undo part of that and raise the top, though no second code has checked by how much.", "The weights Z, the gaps between the same states and any remark on the bands' order are for the states before they mix.", "The compact d levels of Re and Zn converge very slowly with the basis in GW, so where they form a band edge, the gap rests on the DFT code's correction for that basis, and may be off by a few tenths of an eV. Its accuracy isn't established for Re and Zn, where the error may be larger.", "The quasiparticle equation is linearised, but for the off-diagonal terms' effect, which is the difference between its roots with and without them. The weights Z are from the runs without the basis correction.", "The DFT code gives the quasiparticle levels and their correction for the basis, and our own scripts extrapolate them in k-points and interpolate them onto a denser mesh of k-points."]}, "run_times": {"this_property": ["G₀W₀@r²SCAN quasiparticle energies with their ground state (19 atoms, 16 k-points, 618 bands, 100 eV screening cutoff): 56 s on 4 vCPUs (Intel Xeon).", "G₀W₀@r²SCAN quasiparticle energies with their ground state (19 atoms, 32 k-points, 618 bands, 100 eV screening cutoff): 50 s on 16 vCPUs (Intel Xeon).", "G₀W₀@r²SCAN quasiparticle energies without the basis correction, with their ground state (19 atoms, 32 k-points, 618 bands, 100 eV screening cutoff): 1.8 min on 4 vCPUs (Intel Xeon).", "G₀W₀@r²SCAN quasiparticle energies with the basis correction, with their ground state (19 atoms, 32 k-points, 415 bands, 100 eV screening cutoff): 1.8 min on 4 vCPUs (Intel Xeon).", "G₀W₀@r²SCAN quasiparticle energies with the basis correction and off-diagonal terms, with their ground state (19 atoms, 32 k-points, 415 bands, 100 eV screening cutoff): 91 s on 4 vCPUs (Intel Xeon).", "r²SCAN+SOC single point with band energies (19 atoms, 32 k-points, with a search for the band edges over many further k-points): 13 s on 16 vCPUs (Intel Xeon).", "r²SCAN single point with band energies (19 atoms, 32 k-points, bands at 2 k-points): 11 s on 4 vCPUs (Intel Xeon).", "Together these used 42 vCPU-minutes."]}}